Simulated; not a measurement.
{"formula": "Cr0.5Mn0.5Au4", "space_group": "I4/m", "property": "random alloy", "of": {"alloy": "Cr1-xMnxAu4", "x": 0.5}, "method": {"name": "r²SCAN on a special quasirandom cell of 80 atoms, at 0 K and without the entropy of mixing", "program": "The DFT code, and icet 4.0 for the arrangement", "known_error": "We have no test on such alloys, and in our tests on eight alloys of two metals, the mixing energy missed the measured or fitted one by 17 meV per atom on average, and by 48 in Cu–Au."}, "notes": ["In our tests on metals, r²SCAN made strong magnets' moments 14% too large on average, and gave moments to many that have no magnetic order, which can also shift a mixing energy.", "The distances are means over each shared site's 12 nearest atoms.", "The formation energy is relative to antiferromagnetic bcc Cr, antiferromagnetic δ-Mn (lower in r²SCAN than its usual form) and fcc Au.", "Our list of phases has no other structure of this formula, so none was compared.", "r²SCAN puts the magnetic metals Cr, Fe and Co too low in energy beside many of their compounds, so one that has been made can seem unstable, most of all where that element is among its competing phases. In our tests, the formation energies of CoSb, Co₂P, Zr₂Co, HfCo₂, FeGe, FeSi and Cr₃Si lay about 0.1 to 0.2 eV per atom above measured ones, but those of Pt's alloys with Cr or Fe (CrPt₃, FePt, FePt₃ and Fe₃Pt) lay about as far below."], "values": {"mixing_energy_meV_per_atom": 7.5, "interaction_parameter_eV_per_shared_site": 0.15, "formation_energy_eV_per_atom": -0.132, "net_spin_moment_μB_per_atom": 0.84, "mean_sizes_of_spin_moments_in_atomic_spheres_μB": {"Cr": 3.76, "Mn": 4.3}, "density_g_per_cm3": 16.37, "volume_Å3_per_atom": 17.07, "volume_above_vegards_law_percent": 0.1, "mean_nearest_neighbour_distances_Å": {"Cr–Au": 2.88, "Mn–Au": 2.88}}, "structure": {"cell": {"a": 6.505, "c": 4.034}, "sites": [[{"Cr": 0.5, "Mn": 0.5}, "2a", 0, 0, 0], ["Au", "8h", 0.2037, 0.3981, 0]], "relaxed_in": "r²SCAN", "starting_structure": "one between the relaxed CrAu4 and MnAu4, both begun in the structure of CrAu4, which is a calculated one from the Materials Project"}, "ground_state": {"method": "r²SCAN", "program": "dft", "energy_above_hull_meV_per_atom": 7}, "notes_on_the_results": {"notes": ["The mixing energy takes the end members on the cell's own k-points, and would be 7.6 meV per atom with them on their usual meshes. In our tests on small cells of metals, the k-points left errors of up to 4 meV per atom in the mixing energy.", "The cell's spins were started in the ferromagnetic order that was found for MnAu4. Another cell, which was started in CrAu4's order, gave a mixing energy of 9.3 meV per atom, at x = 0.5. No other start was tried, so a lower state may exist, and a real alloy's spins may be disordered. The mixing energy is taken from each end member's own lowest state, which for CrAu4 is antiferromagnetic.", "The structure is the supercell's average, in CrAu4's symmetry, and the atoms lie up to 0.01 Å from its sites. A learned potential took the relaxation's first steps, and DFT finished it."]}, "run_times": {"this_property": ["r²SCAN single point, 17 runs (spin-polarised): from 8 s (5 atoms, 96 k-points) to 88 s (20 atoms, 5×5×5 k-mesh, light settings) on 4 vCPUs, summing to 7.2 min.", "r²SCAN single point (10 atoms, 324 k-points, spin-polarised, light settings): 3 s on one H100 GPU.", "r²SCAN single point, 14 runs (spin-polarised): from 7 s (10 atoms, 324 k-points, light settings) to 16 min (80 atoms, 80 k-points) on 16 vCPUs (AMD EPYC), summing to 35 min.", "r²SCAN relaxation, 2 runs (spin-polarised): 27 s (5 atoms, 500 k-points, 5 steps) and 44 s (10 atoms, 216 k-points, 4 steps) on 4 vCPUs (Intel Xeon).", "r²SCAN relaxation (10 atoms, 504 k-points, spin-polarised, 4 steps): 4 s on one H100 GPU.", "r²SCAN relaxation, 5 runs (spin-polarised): from 10 s (5 atoms, 500 k-points, 4 steps) to 17 min (80 atoms, 45 k-points, 5 steps) on 16 vCPUs (AMD EPYC), summing to 27 min.", "r²SCAN single point with band energies, 2 runs (spin-polarised): 17 s (5 atoms, 1,280 k-points, bands at 366 k-points) and 19 s (10 atoms, 504 k-points, bands at 176 k-points) on 16 vCPUs (AMD EPYC).", "r²SCAN single point with density of states (10 atoms, 128 k-points, 1,024-point k-mesh for the density of states, spin-polarised): 16 s on 16 vCPUs (AMD EPYC).", "r²SCAN+SOC single point with density of states (10 atoms, 128 k-points, 1,024-point k-mesh for the density of states): 1.8 min on 16 vCPUs (AMD EPYC).", "The learned potential PET-OMat, first guess at the structure, which DFT may not use (5 atoms): 10 s on 4 vCPUs (AMD EPYC).", "The learned potential PET-OMat, relaxations of the shaken end members, with the choice of their supercell, 2 runs (80 atoms): 28 to 32 s each on 4 vCPUs (AMD EPYC).", "icet and the learned potential PET-OMat, search for a special quasirandom structure, and its relaxation to start DFT from, 2 runs (80 atoms): 22 to 25 s each on 4 vCPUs (AMD EPYC).", "Together these used 18 vCPU-hours and 7 s of an H100.", "Of these, the runs added for a random alloy's supercell (methods run: r²SCAN, a learned potential) used 17 vCPU-hours and 7 s of an H100.", "A calculation may also rest on runs that weren't added for it.", "Its runs, timed or not, include those on its pure end members."]}}